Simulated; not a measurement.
{"material": "amorphous Hf₀.₉Zn₀.₁O₁.₁₆N₀.₅ on 4H-SiC", "family": "amorphous insulators on GaN and silicon carbide", "design": {"channel": "4H-SiC", "host": "Hf", "guest": "Zn", "share": 0.1, "nitrogen": 0.3}, "what": "one cell of amorphous Hf₀.₉Zn₀.₁O₁.₁₆N₀.₅", "formula": "Hf36Zn4N20O46", "method": "Quenched from the melt with the learned potential PET-MAD, which also gave the vibrations, and relaxed with its cell in r²SCAN (our DFT code). The gap with vibrations is from one snapshot, so its difference from the gap at rest is noisy. A gap is at Γ. It passes over one filled level for every 20 anions, and up to as many empty ones that are spread over fewer than ten atoms. The optical permittivity is from r²SCAN in VASP.", "check_against_measurements": {"summary": "Barriers for holes were compared with 18 photoemission values from three groups, mostly of simple oxides on GaN. A change of insulator within one group's values was 0.63 eV off, against 1.03 eV for predicting no change, but among the metal oxides alone it was hardly better than predicting no change. Barriers for electrons failed the same check (1.6 eV off, no better than no change), and oxynitrides, the interface's own dipole and the other properties are unchecked.", "properties": {"barrier for holes": {"bar": "missed, with an error in a change of 0.63 eV, where 0.5 was allowed and predicting no change gives 1.03", "least_change_taken_as_resolved": "0.65 eV"}}, "failed": {"barrier for electrons": "an error in a change of 1.63 eV, against a bar of 0.50 and 1.60 for predicting no change"}}, "known_limit": "Against 12 measured cases on GaN and SiC, ten of this method's conduction edges were within about 0.8 eV, as often high as low. MgO's was about 3 eV too low, and that of an oxide of Al and Ti 1.5 eV too high. So a change in the barrier for electrons between insulators was no better than predicting none.", "caveats": ["By our own rule, a cell is partly crystallised if its cations' strongest Bragg peak is over half a perfect crystal's. Glassy ones have 0.15 to 0.4 of it, and some lie between.", "The hybrid's gaps of these glasses can miss those of real films by about 2 eV either way. Silica's is 9.9 eV against a measured 8.9 (Afanas'ev and Stesmans, 2000), and MgO's barriers on GaN are 2.3 eV for holes and 0.1 for electrons, against a measured 1.2 and 2.8 (Supardan and colleagues, 2019)."], "quench_ps": 13.8, "partly_crystallised": false, "density_g_cm3": 8.987, "optical_permittivity_zz": 4.876, "gap_ev": {"r2scan": 3.319, "hse06": 4.173, "dielectric_dependent_pbe0": 4.549, "dielectric_dependent_pbe0_with_vibrations": 4.36}, "cations": {"Hf": {"anions_around": 5.889, "median_bond_angstrom": 2.119}, "Zn": {"anions_around": 3.75, "median_bond_angstrom": 1.976}}, "largest_force_left_ev_angstrom": 0.041, "structure_from_learned_potential": {"lattice_angstrom": [[11.217, 0.0, 0.0], [0.0, 11.217, 0.0], [0.0, 0.0, 11.217]], "sites_fractional": [["O", 0.3314, 0.2141, 0.7899], ["O", 0.8219, 0.2017, 0.5844], ["O", 0.3658, 0.4261, 0.3326], ["O", 0.6782, 0.0854, 0.7309], ["O", 0.0213, 0.6564, 0.1167], ["O", 0.3602, 0.2703, 0.5102], ["Hf", 0.403, 0.3263, 0.676], ["Hf", 0.6415, 0.5139, 0.6072], ["Hf", 0.6836, 0.7192, 0.8968], ["Hf", 0.2226, 0.4444, 0.9296], ["Hf", 0.0997, 0.5268, 0.5972], ["Hf", 0.7234, 0.2884, 0.4254], ["Hf", 0.4559, 0.1738, 0.3834], ["N", 0.7123, 0.4748, 0.7814], ["O", 0.8857, 0.4556, 0.0155], ["O", 0.0661, 0.1324, 0.7976], ["Hf", 0.0781, 0.6924, 0.9448], ["N", 0.1493, 0.9101, 0.5182], ["O", 0.3969, 0.8007, 0.6561], ["Hf", 0.8988, 0.0868, 0.2412], ["O", 0.622, 0.1308, 0.4658], ["O", 0.0466, 0.1103, 0.1081], ["Hf", 0.6452, 0.1988, 0.1373], ["Hf", 0.3452, 0.6028, 0.3778], ["O", 0.0591, 0.8103, 0.7867], ["O", 0.0798, 0.5272, 0.8457], ["N", 0.8299, 0.005, 0.397], ["O", 0.3606, 0.0342, 0.4511], ["O", 0.8351, 0.2262, 0.0949], ["Hf", 0.206, 0.8337, 0.6805], ["Hf", 0.9029, 0.7692, 0.7149], ["Hf", 0.9942, 0.2272, 0.6561], ["O", 0.7504, 0.8415, 0.7761], ["Hf", 0.7472, 0.0213, 0.5635], ["O", 0.2175, 0.5899, 0.0257], ["O", 0.9566, 0.6332, 0.6215], ["N", 0.5799, 0.8659, 0.9246], ["O", 0.8549, 0.0251, 0.9399], ["Hf", 0.5924, 0.6952, 0.171], ["O", 0.5196, 0.0775, 0.2387], ["O", 0.5488, 0.2847, 0.8145], ["N", 0.3071, 0.103, 0.018], ["Zn", 0.1404, 0.9564, 0.1405], ["Hf", 0.2087, 0.3292, 0.3962], ["O", 0.2966, 0.9469, 0.7885], ["Zn", 0.8528, 0.6067, 0.1093], ["N", 0.4326, 0.7687, 0.4008], ["Hf", 0.5299, 0.7573, 0.5439], ["N", 0.3903, 0.4577, 0.8361], ["N", 0.5917, 0.2931, 0.2959], ["Hf", 0.6876, 0.0035, 0.891], ["N", 0.6407, 0.5464, 0.265], ["O", 0.5515, 0.8684, 0.1859], ["Hf", 0.9342, 0.3665, 0.1731], ["N", 0.1382, 0.5014, 0.4221], ["O", 0.6256, 0.9082, 0.5037], ["O", 0.5299, 0.6662, 0.7863], ["N", 0.8952, 0.514, 0.2636], ["N", 0.5664, 0.1046, 0.9969], ["N", 0.2089, 0.7143, 0.309], ["Hf", 0.6561, 0.9391, 0.3167], ["N", 0.5577, 0.3474, 0.0509], ["N", 0.4668, 0.5689, 0.5559], ["O", 0.0944, 0.3108, 0.9892], ["O", 0.9423, 0.7215, 0.3904], ["O", 0.0271, 0.9596, 0.2785], ["Hf", 0.5051, 0.4407, 0.2108], ["Hf", 0.2803, 0.7314, 0.1358], ["Hf", 0.4215, 0.8201, 0.8457], ["Hf", 0.2037, 0.2191, 0.1212], ["N", 0.7565, 0.4528, 0.4853], ["O", 0.9919, 0.3995, 0.6756], ["Hf", 0.7714, 0.6018, 0.3768], ["Hf", 0.293, 0.8789, 0.38], ["O", 0.3813, 0.8194, 0.0173], ["Hf", 0.4335, 0.2287, 0.9515], ["O", 0.2945, 0.2068, 0.2805], ["Hf", 0.4367, 0.9778, 0.0967], ["O", 0.7419, 0.0346, 0.1822], ["N", 0.8635, 0.275, 0.8255], ["O", 0.3165, 0.3442, 0.0519], ["Hf", 0.0515, 0.6172, 0.298], ["Zn", 0.1972, 0.0792, 0.5136], ["O", 0.5864, 0.3318, 0.5997], ["Hf", 0.9544, 0.1691, 0.943], ["O", 0.1444, 0.83, 0.0264], ["N", 0.4147, 0.6177, 0.1987], ["O", 0.8659, 0.2522, 0.3148], ["O", 0.2148, 0.6665, 0.6052], ["O", 0.711, 0.7705, 0.3095], ["O", 0.2557, 0.4423, 0.6567], ["O", 0.7472, 0.7297, 0.0647], ["Hf", 0.7073, 0.2683, 0.7309], ["O", 0.8959, 0.9148, 0.6026], ["O", 0.8836, 0.6621, 0.8696], ["O", 0.0987, 0.3301, 0.2382], ["Hf", 0.8973, 0.4632, 0.8375], ["Hf", 0.5623, 0.4628, 0.9026], ["Hf", 0.36, 0.5962, 0.7048], ["N", 0.2974, 0.922, 0.2081], ["N", 0.1092, 0.2215, 0.5163], ["O", 0.6973, 0.6759, 0.5469], ["Zn", 0.2261, 0.0857, 0.8575], ["O", 0.272, 0.7074, 0.8264], ["O", 0.5779, 0.6021, 0.0068], ["Hf", 0.9779, 0.8901, 0.4353]]}, "structure_after_r2scan": {"lattice_angstrom": [[10.954, 0.246, 0.004], [0.246, 11.613, -0.016], [0.004, -0.016, 11.194]], "sites_fractional": [["O", 0.3273, 0.2259, 0.7918], ["O", 0.8275, 0.2051, 0.584], ["O", 0.3708, 0.4354, 0.3462], ["O", 0.6858, 0.0876, 0.7319], ["O", 0.0297, 0.6448, 0.1013], ["O", 0.3692, 0.2679, 0.513], ["Hf", 0.4063, 0.3284, 0.6775], ["Hf", 0.6499, 0.5192, 0.6145], ["Hf", 0.6751, 0.7283, 0.9062], ["Hf", 0.2373, 0.4583, 0.9256], ["Hf", 0.1022, 0.5287, 0.5871], ["Hf", 0.7222, 0.2935, 0.4332], ["Hf", 0.4583, 0.1628, 0.3881], ["N", 0.7062, 0.4564, 0.7827], ["O", 0.8598, 0.4541, 0.019], ["O", 0.0716, 0.1436, 0.7989], ["Hf", 0.0928, 0.6988, 0.9312], ["N", 0.1397, 0.915, 0.5197], ["O", 0.3914, 0.8018, 0.6521], ["Hf", 0.9052, 0.085, 0.2454], ["O", 0.6213, 0.1442, 0.4824], ["O", 0.0527, 0.1051, 0.1111], ["Hf", 0.6483, 0.1887, 0.1447], ["Hf", 0.3402, 0.6092, 0.3861], ["O", 0.0367, 0.7883, 0.7732], ["O", 0.0766, 0.5256, 0.8594], ["N", 0.8306, 0.0025, 0.3946], ["O", 0.3505, 0.0351, 0.4446], ["O", 0.8299, 0.2236, 0.0971], ["Hf", 0.1875, 0.8301, 0.6758], ["Hf", 0.869, 0.7491, 0.6928], ["Hf", 0.9998, 0.2407, 0.6587], ["O", 0.7589, 0.8514, 0.8024], ["Hf", 0.7436, 0.0258, 0.5599], ["O", 0.2402, 0.5983, 0.0169], ["O", 0.9645, 0.6412, 0.5878], ["N", 0.5635, 0.886, 0.9208], ["O", 0.8608, 0.0327, 0.9421], ["Hf", 0.5873, 0.6837, 0.1803], ["O", 0.5324, 0.0627, 0.2484], ["O", 0.5479, 0.2804, 0.8169], ["N", 0.3112, 0.1021, 0.0173], ["Zn", 0.1471, 0.958, 0.1337], ["Hf", 0.216, 0.333, 0.3953], ["O", 0.2726, 0.9435, 0.7833], ["Zn", 0.8569, 0.602, 0.1058], ["N", 0.4271, 0.7716, 0.4021], ["Hf", 0.5331, 0.7659, 0.5412], ["N", 0.4016, 0.469, 0.8327], ["N", 0.5901, 0.2849, 0.3002], ["Hf", 0.6951, 0.0039, 0.8877], ["N", 0.6503, 0.5346, 0.2607], ["O", 0.5659, 0.8596, 0.1756], ["Hf", 0.9333, 0.3578, 0.1688], ["N", 0.1445, 0.5055, 0.4136], ["O", 0.6206, 0.918, 0.4972], ["O", 0.5248, 0.6818, 0.7953], ["N", 0.9067, 0.5099, 0.259], ["N", 0.5713, 0.1044, 0.0032], ["N", 0.2021, 0.7232, 0.3097], ["Hf", 0.6638, 0.9276, 0.3084], ["N", 0.5495, 0.3413, 0.0588], ["N", 0.4794, 0.5857, 0.5541], ["O", 0.0595, 0.3097, 0.0214], ["O", 0.934, 0.7244, 0.3645], ["O", 0.0383, 0.9603, 0.2848], ["Hf", 0.5095, 0.4337, 0.2229], ["Hf", 0.282, 0.7348, 0.138], ["Hf", 0.4115, 0.8279, 0.8417], ["Hf", 0.2008, 0.2177, 0.1238], ["N", 0.7617, 0.4569, 0.4871], ["O", 0.9984, 0.4092, 0.6781], ["Hf", 0.7816, 0.5906, 0.371], ["Hf", 0.286, 0.8832, 0.375], ["O", 0.3806, 0.8127, 0.0147], ["Hf", 0.4368, 0.2249, 0.9537], ["O", 0.3104, 0.2186, 0.2749], ["Hf", 0.4501, 0.9679, 0.0851], ["O", 0.7541, 0.0257, 0.1787], ["N", 0.8674, 0.2776, 0.8245], ["O", 0.2996, 0.3382, 0.0392], ["Hf", 0.0542, 0.6188, 0.2845], ["Zn", 0.1857, 0.0792, 0.5162], ["O", 0.5901, 0.3441, 0.6008], ["Hf", 0.9553, 0.1711, 0.9443], ["O", 0.136, 0.8278, 0.0283], ["N", 0.4139, 0.6161, 0.2071], ["O", 0.8617, 0.2472, 0.3171], ["O", 0.2176, 0.6666, 0.596], ["O", 0.6909, 0.7529, 0.3319], ["O", 0.2683, 0.4531, 0.6521], ["O", 0.7459, 0.7282, 0.0705], ["Hf", 0.7088, 0.2685, 0.7304], ["O", 0.8781, 0.8962, 0.5934], ["O", 0.8436, 0.6416, 0.8398], ["O", 0.0966, 0.3171, 0.2517], ["Hf", 0.8928, 0.4588, 0.8449], ["Hf", 0.5702, 0.4567, 0.9163], ["Hf", 0.3664, 0.6051, 0.7013], ["N", 0.3073, 0.9169, 0.2021], ["N", 0.1178, 0.2319, 0.5195], ["O", 0.7113, 0.6854, 0.5927], ["Zn", 0.2342, 0.0908, 0.8548], ["O", 0.2604, 0.7111, 0.8219], ["O", 0.5816, 0.6, 0.0088], ["Hf", 0.9749, 0.8803, 0.4303]]}, "run_times": ["r²SCAN and HSE06 on the channel's crystal in our DFT code (8 atoms): 8 s on 16 vCPUs (Intel Xeon).", "melt, quench and vibrations of the glass with PET-MAD, 6 runs (106 atoms): 1,632 to 2,166 s each on 4 vCPUs (AMD EPYC).", "r²SCAN relaxation of the glass in our DFT code, 6 runs (106 atoms): 338 to 755 s each on 16 vCPUs (Intel Xeon).", "levels of the glass in our DFT code, once with HSE06 and twice with dielectric-dependent PBE0, 6 runs (106 atoms): 759 to 1,312 s each on 16 vCPUs (Intel Xeon).", "melt and quench of the insulator on the channel with PET-MAD, 10 runs (279 atoms): 999 to 1,825 s each on 16 vCPUs (AMD EPYC).", "r²SCAN relaxation of the stack in our DFT code, 10 runs (375 atoms): 282 to 526 s each on 16 vCPUs (Intel Xeon)."]}